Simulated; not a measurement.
{"material": "amorphous SiO₂/largely crystalline HfO₂ with an oxide layer of 50% Cs and 50% Gd", "family": "dipole layers between amorphous silica and largely crystalline hafnia", "design": {"dopant": "Gd", "codopant": "Cs", "share": 50}, "added_cations_1e14_per_cm2": {"Cs": 3.63, "Gd": 3.63}, "method": "Learned potentials made this structure. NEP89 quenched the two films, and PET-MAD relaxed them, and then, with every mass set to 25 u, melted the middle of the stack at 5000 K, held it at 3200 K for 4.5 ps, cooled it to 1400 K in 9 ps and then to 100 K, and relaxed it. r²SCAN in VASP at 420 eV (PAW, Γ point, dipole correction) then relaxed it for up to 12 steps, towards 0.12 eV/Å. Atoms tagged 0 stayed where the potentials put them, and those tagged 2 moved as one body. A threshold shift is the vacuum step of a blank, which is the same stack with a layer of HfO₂, less this stack's. The learned potential is poor for open 4f shells, so it melted Y in place of Gd, and only the DFT relaxation tells the two apart. There Gd is trivalent, with its 4f electrons held in the core, so their levels are left out of the gap. Our DFT code has no PAW file of Eu, Gd or Yb with 4f in the core, so VASP calculated these cells. The undoped ones are our DFT code's.", "check_against_measurements": "This method missed its check: for six elements, differences between mean shifts were 0.32 V off, where 0.25 was allowed and predicting no change gives 0.44. That supports a large change's direction, and not its size. The other quantities are unchecked. No measured shift was compared for Cs. Measured with Gd alone, in other stacks: about −0.35 V from a cap of unknown dose, though +0.11 V without the gate's silicon overlayer (Caraveo-Frescas et al., Applied Physics Letters, 2012).", "limits": "There is no silicon channel, gate metal or fixed charge, and the layer was put at the interface by hand. The potentials have no explicit long-range electrostatics. PET-MAD's energies favour large dipoles more than r²SCAN's do, so it probably exaggerates differences between layers. The slab's free faces can set its gap. The melt's height is fixed by an assumed volume for each oxide, which the added thickness mostly repeats.", "note": "This is one small glass. Its step scatters from glass to glass by 0.6 to 1.2 V, depending on the layer, so only the mean of many is a prediction. A state's shares are of its weight inside VASP's PAW spheres, and another division would give other shares.", "zero_of_the_shifts": "The blank only adds HfO₂ to HfO₂, which should shift nothing, yet its vacuum step lies 0.26 ± 0.05 V from that of the stack with no layer, for an unknown cause. So the zero of these shifts is unsure by about that much, and those from the blank were mostly more negative than the measured ones.", "threshold_shift_of_all_cells_V": {"mean": -1.103, "standard_error": 0.09, "cells": 126, "mean_from_the_stack_with_no_layer": -0.842}, "r2SCAN": {"vacuum_step_hafnia_less_silica_eV": -0.496, "slab_gap_eV": 3.883, "highest_filled_state_shares": {"O": 0.88, "Si": 0.0, "Hf": 0.01, "Cs": 0.01, "Gd": 0.1}, "lowest_empty_state_shares": {"O": 0.48, "Si": 0.31, "Hf": 0.03, "Cs": 0.06, "Gd": 0.13}, "threshold_shift_V": -0.886, "largest_force_left_eV_per_angstrom": 0.263, "dopants": {"Cs": {"effective_coordination_number": 5.51, "oxygen_bond_angstrom": 3.094, "share_of_its_oxygens_on_Si": 0.5, "share_of_its_oxygens_on_Hf": 0.5}, "Gd": {"effective_coordination_number": 5.1, "oxygen_bond_angstrom": 2.263, "share_of_its_oxygens_on_Si": 0.24, "share_of_its_oxygens_on_Hf": 0.71}}, "Si_O_Si_bridges": 45, "oxygens_on_one_Si": 6, "O_O_bonds": 0}, "structure_from_the_learned_potentials": {"cell_angstrom": [10.5, 10.5, 30.0], "elements": "O O O O O O O O Si O Si O O O Si O Si O O Si O Si O O Si Si Si O O O Si O O O Si O Si O O O Si O O O O O O O O Si Si Si Si O Si O O O O Si O O Si O Si O Si O O O Si Si Hf O O Hf Hf O O O O Hf O O O O O Hf O Hf O O O O Hf O O Hf O Hf O Hf O O O O O O Hf O O O O Hf Hf Hf O Hf O O Hf O O O Hf O Hf O O O Hf Hf O O Hf O Hf O O O Hf O Hf O Cs O Gd Cs O Gd O Gd O Cs O O O Gd O Cs", "tags": "0010101011011011001010000001111001010101011010001010001011110011101010112121222212122121111211212112121222112222121121221121221221221121111212111111111111111111", "positions_angstrom": [[5.346, 7.885, 5.56], [6.791, 5.822, 5.961], [8.154, 10.025, 10.434], [0.037, 2.566, 6.776], [6.687, 6.56, 14.022], [3.437, 4.273, 8.195], [2.222, 5.182, 16.153], [1.665, 0.792, 5.808], [4.152, 9.388, 11.331], [7.378, 2.125, 10.438], [1.586, 2.216, 6.57], [9.868, 5.201, 9.761], [0.821, 1.274, 11.855], [2.336, 8.826, 7.306], [8.211, 0.97, 9.594], [0.571, 6.347, 11.64], [7.77, 0.373, 6.408], [4.191, 5.452, 5.936], [7.177, 4.645, 9.871], [1.474, 7.513, 7.783], [5.513, 2.994, 11.804], [8.383, 5.905, 6.23], [7.542, 0.557, 8.004], [5.347, 9.317, 7.756], [9.937, 8.491, 6.02], [5.214, 8.133, 8.871], [2.143, 9.734, 5.945], [9.231, 5.742, 13.308], [4.851, 8.555, 12.462], [4.084, 8.503, 9.938], [2.113, 0.598, 12.625], [5.153, 6.782, 7.956], [8.458, 3.424, 8.095], [3.311, 1.752, 12.462], [2.932, 2.97, 9.01], [5.008, 0.294, 11.102], [5.375, 6.476, 6.358], [7.807, 7.469, 11.868], [8.534, 5.994, 7.855], [2.618, 9.844, 11.691], [9.028, 3.075, 6.597], [7.295, 4.596, 12.297], [1.19, 5.025, 13.781], [8.937, 9.77, 6.109], [9.441, 7.824, 10.016], [9.098, 7.178, 5.483], [3.725, 9.862, 5.504], [1.899, 6.135, 7.003], [9.744, 1.669, 9.85], [8.52, 4.809, 8.965], [7.677, 6.12, 12.845], [2.922, 4.879, 6.764], [5.168, 9.394, 6.128], [10.449, 7.977, 7.474], [7.975, 8.367, 10.48], [0.84, 8.941, 5.241], [6.675, 8.024, 9.608], [10.335, 3.662, 11.884], [1.721, 0.202, 14.106], [0.084, 5.134, 12.608], [6.382, 10.398, 5.695], [2.355, 1.893, 7.956], [0.361, 2.445, 10.83], [4.105, 2.349, 9.864], [6.862, 3.569, 11.081], [8.192, 1.866, 5.9], [4.492, 1.811, 11.34], [2.261, 3.598, 5.972], [1.601, 3.144, 10.011], [8.988, 4.465, 5.745], [0.052, 6.653, 10.139], [2.355, 5.829, 14.657], [3.981, 2.326, 24.334], [2.018, 7.727, 17.787], [2.692, 4.079, 24.704], [8.637, 9.58, 20.49], [1.316, 4.078, 23.234], [0.194, 9.328, 22.938], [7.973, 5.821, 22.744], [7.968, 9.323, 22.743], [1.58, 2.346, 19.055], [3.978, 9.326, 24.335], [4.118, 9.612, 15.675], [5.447, 5.827, 22.936], [5.132, 7.576, 24.755], [0.288, 0.321, 16.709], [2.72, 9.326, 22.752], [5.639, 4.092, 18.959], [4.232, 5.658, 19.304], [0.405, 3.975, 19.513], [9.685, 6.922, 17.247], [7.938, 7.575, 24.696], [6.958, 0.52, 21.152], [7.124, 5.605, 18.744], [1.315, 7.579, 23.236], [9.589, 5.578, 19.464], [2.687, 0.576, 24.706], [2.298, 9.404, 20.363], [3.777, 7.977, 20.375], [3.984, 5.826, 24.332], [7.288, 9.291, 19.18], [6.567, 4.078, 23.229], [2.306, 10.274, 18.502], [10.378, 7.579, 24.759], [5.134, 4.077, 24.757], [2.69, 7.579, 24.707], [0.116, 9.302, 19.428], [1.865, 4.092, 21.104], [9.226, 9.326, 24.327], [2.723, 5.83, 22.751], [0.196, 2.328, 22.938], [5.442, 9.328, 22.939], [4.424, 2.969, 20.011], [9.228, 2.327, 24.328], [8.71, 5.186, 17.475], [3.292, 6.163, 17.532], [5.13, 0.577, 24.759], [2.882, 2.059, 20.665], [7.936, 0.579, 24.692], [10.376, 0.577, 24.756], [0.179, 7.275, 18.938], [10.025, 3.689, 17.695], [7.939, 4.08, 24.705], [6.593, 7.479, 21.165], [6.559, 0.578, 23.227], [7.97, 2.335, 22.744], [0.464, 0.662, 18.58], [0.199, 5.829, 22.943], [10.381, 4.076, 24.758], [9.206, 0.915, 19.701], [1.313, 0.578, 23.234], [9.228, 5.825, 24.33], [9.526, 3.411, 20.751], [1.406, 7.515, 21.015], [6.562, 7.578, 23.226], [1.362, 0.575, 21.125], [2.855, 6.083, 20.687], [3.853, 5.556, 14.1], [4.787, 4.128, 17.164], [2.722, 2.324, 22.752], [7.89, 6.036, 20.621], [5.444, 2.328, 22.938], [7.901, 2.33, 20.54], [6.814, 4.183, 21.047], [9.738, 2.531, 14.925], [7.703, 4.509, 15.957], [5.519, 9.288, 20.448], [6.602, 0.435, 16.966], [4.799, 6.783, 16.429], [2.132, 9.414, 16.254], [3.881, 0.258, 20.608], [4.53, 7.908, 14.442], [2.232, 7.469, 14.76], [9.965, 8.681, 13.913], [1.615, 5.666, 19.082], [1.39, 7.094, 9.342], [9.182, 7.643, 20.536], [5.701, 5.052, 15.4], [7.062, 2.691, 18.781], [2.868, 2.326, 16.018]]}, "structure_after_r2SCAN": {"cell_angstrom": [10.5, 10.5, 30.0], "elements": "O O O O O O O O Si O Si O O O Si O Si O O Si O Si O O Si Si Si O O O Si O O O Si O Si O O O Si O O O O O O O O Si Si Si Si O Si O O O O Si O O Si O Si O Si O O O Si Si Hf O O Hf Hf O O O O Hf O O O O O Hf O Hf O O O O Hf O O Hf O Hf O Hf O O O O O O Hf O O O O Hf Hf Hf O Hf O O Hf O O O Hf O Hf O O O Hf Hf O O Hf O Hf O O O Hf O Hf O Cs O Gd Cs O Gd O Gd O Cs O O O Gd O Cs", "tags": "0010101011011011001010000001111001010101011010001010001011110011101010112121222212122121111211212112121222112222121121221121221221221121111212111111111111111111", "positions_angstrom": [[5.346, 7.885, 5.56], [6.791, 5.822, 5.961], [8.195, 9.934, 10.415], [0.037, 2.566, 6.776], [6.84, 6.289, 14.094], [3.437, 4.273, 8.195], [2.555, 4.341, 15.896], [1.665, 0.792, 5.808], [4.199, 9.321, 11.338], [7.471, 2.057, 10.432], [1.586, 2.216, 6.57], [9.92, 5.15, 9.687], [0.868, 1.174, 11.72], [2.336, 8.826, 7.306], [8.243, 0.881, 9.573], [0.702, 6.131, 11.593], [7.77, 0.373, 6.408], [4.191, 5.452, 5.936], [7.215, 4.613, 9.908], [1.474, 7.513, 7.783], [5.593, 2.889, 11.771], [8.383, 5.905, 6.23], [7.542, 0.557, 8.004], [5.347, 9.317, 7.756], [9.937, 8.491, 6.02], [5.214, 8.133, 8.871], [2.143, 9.734, 5.945], [9.376, 5.614, 13.247], [4.891, 8.47, 12.465], [4.087, 8.448, 9.939], [2.176, 0.574, 12.519], [5.153, 6.782, 7.956], [8.458, 3.424, 8.095], [3.352, 1.724, 12.351], [2.932, 2.97, 9.01], [5.05, 0.225, 11.049], [5.375, 6.476, 6.358], [7.806, 7.332, 11.89], [8.534, 5.994, 7.855], [2.665, 9.787, 11.626], [9.028, 3.075, 6.597], [7.396, 4.445, 12.332], [1.321, 4.55, 13.596], [8.937, 9.77, 6.109], [9.478, 7.719, 10.106], [9.098, 7.178, 5.483], [3.725, 9.862, 5.504], [1.899, 6.135, 7.003], [9.789, 1.542, 9.723], [8.52, 4.809, 8.965], [7.811, 5.968, 12.863], [2.922, 4.879, 6.764], [5.168, 9.394, 6.128], [10.449, 7.977, 7.474], [7.989, 8.272, 10.517], [0.84, 8.941, 5.241], [6.678, 7.998, 9.626], [10.232, 3.507, 11.743], [1.813, 0.187, 13.99], [0.164, 4.892, 12.532], [6.382, 10.398, 5.695], [2.355, 1.893, 7.956], [0.361, 2.339, 10.726], [4.145, 2.337, 9.806], [6.946, 3.48, 11.084], [8.192, 1.866, 5.9], [4.545, 1.755, 11.26], [2.261, 3.598, 5.972], [1.604, 3.124, 9.988], [8.988, 4.465, 5.745], [0.116, 6.56, 10.15], [2.581, 5.172, 14.487], [4.217, 1.105, 24.187], [2.33, 6.613, 17.915], [2.928, 2.858, 24.557], [8.864, 8.369, 20.396], [1.551, 2.857, 23.087], [0.429, 8.107, 22.79], [8.209, 4.6, 22.596], [8.203, 8.102, 22.596], [1.69, 1.185, 18.969], [4.213, 8.105, 24.187], [4.272, 8.887, 15.711], [5.682, 4.606, 22.789], [5.368, 6.355, 24.608], [0.484, -0.842, 16.711], [2.955, 8.105, 22.604], [5.863, 2.942, 18.83], [4.515, 4.491, 19.264], [0.59, 2.839, 19.364], [9.938, 5.939, 17.255], [8.173, 6.354, 24.548], [7.183, -0.7, 21.018], [7.382, 4.426, 18.648], [1.55, 6.358, 23.089], [9.849, 4.461, 19.368], [2.922, -0.645, 24.558], [2.541, 8.2, 20.323], [3.99, 6.767, 20.314], [4.219, 4.605, 24.185], [7.591, 8.049, 19.028], [6.802, 2.857, 23.082], [2.531, 9.205, 18.541], [10.614, 6.358, 24.612], [5.369, 2.856, 24.609], [2.925, 6.358, 24.56], [0.339, 8.127, 19.395], [2.056, 2.889, 20.972], [9.462, 8.105, 24.18], [2.959, 4.609, 22.603], [0.431, 1.108, 22.791], [5.678, 8.108, 22.792], [4.498, 1.74, 19.581], [9.464, 1.106, 24.18], [8.953, 4.228, 17.351], [3.619, 5.039, 17.449], [5.365, -0.643, 24.611], [3.08, 0.851, 20.504], [8.172, -0.642, 24.544], [10.612, -0.644, 24.608], [0.454, 6.127, 18.941], [10.222, 2.701, 17.517], [8.175, 2.859, 24.557], [6.841, 6.254, 21.032], [6.795, -0.643, 23.079], [8.206, 1.114, 22.596], [0.64, -0.508, 18.59], [0.434, 4.608, 22.796], [10.616, 2.855, 24.61], [9.37, -0.262, 19.585], [1.548, -0.643, 23.087], [9.463, 4.604, 24.182], [9.653, 2.279, 20.557], [1.626, 6.292, 20.905], [6.798, 6.357, 23.078], [1.561, -0.6, 20.993], [3.074, 4.865, 20.563], [4.061, 5.038, 13.822], [5.066, 3.351, 17.002], [2.957, 1.103, 22.605], [8.154, 4.83, 20.514], [5.679, 1.108, 22.791], [8.07, 1.134, 20.396], [6.959, 2.958, 20.888], [10.02, 1.824, 14.774], [7.927, 3.832, 15.742], [5.752, 8.078, 20.264], [7.297, -0.852, 16.746], [4.91, 6.001, 16.352], [2.366, 8.311, 16.474], [4.099, -0.926, 20.59], [4.702, 7.353, 14.311], [2.39, 6.795, 14.698], [10.482, 8.47, 13.644], [1.884, 4.446, 18.928], [1.411, 7.094, 9.34], [9.412, 6.453, 20.492], [5.908, 4.389, 15.186], [7.216, 1.483, 18.634], [3.211, 1.245, 16.24]]}, "run_times": ["melt and quench of 2 cells with the learned potential PET-MAD, 64 runs (160 atoms): 2,176 to 5,678 s each on 4 vCPUs (AMD EPYC, Intel Xeon).", "r²SCAN relaxation in VASP, 126 runs (160 atoms): 1,190 to 7,216 s each on 16 vCPUs (AMD EPYC, Intel Xeon).", "HSE06 single point in VASP, 4 runs (160 atoms): 1,273 to 1,780 s each on 16 vCPUs (AMD EPYC, Intel Xeon)."]}